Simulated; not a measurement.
{"molecule": "Y(OMe)3", "what": "How trimethoxoyttrium ionises, takes up an electron and breaks into ions, in the gas", "formula": "C3H9O3Y", "ligands": {"OMe": "methoxo"}, "about": "Each species is calculated as one molecule in vacuum, in its lowest form found. Molecules are chosen to fill series, and some have never been made.", "series": ["The ions of M(OMe)3, in the gas", "The ions of YX3, in the gas", "The ions of YH₃₋ₙ(OMe)ₙ, in the gas", "The ions of YCl₃₋ₙ(OMe)ₙ, in the gas", "The ions of Y(OMe)ₙ, in the gas", "Ions by the loss of OMe from M(OMe)3, in the gas", "Ions by the loss of X from YX3, in the gas", "Ions by the loss of OMe from Y(OMe)ₙ, in the gas"], "method": {"program": "PySCF 2.15.1, with density fitting. Our own code converges most of its orbitals, by direct minimisation, moves the atoms, and does some of its sums in a faster order.", "structures": "Relaxed in ωB97X-D3(BJ) and def2-TZVP (def2-SVP on C and H past 12 atoms), with core potentials beyond Kr, and with diffuse s and p functions for an anion. Differences of its forces gave the harmonic vibrations. Hirshfeld's charges and spins rest on spherical, spin-restricted Hartree–Fock atoms in their ground configurations, with fractional fillings.", "search": "A neutral's shapes, conformers and spins were searched with the learned potential OrbMol-v2, and then with DFT. Each ion was relaxed in its likely spins, first in def2-SVP, from the neutral's structure, from forms that the potential proposed and, with up to 8 atoms, from stretched and bent ones. It's the lowest form that any start reached, even if its bonds changed. Other isomers weren't searched for, and may lie lower.", "energies": "Differences of single points on those structures, with all electrons and scalar relativity (X2C), in x2c-TZVPPall with diffuse s, p and d functions (on H, x2c-TZVPall with a diffuse s). Each electronic state is the lowest found in ωB97X-D3(BJ), and the other methods start from it. Open shells are unrestricted, and so is a singlet where that was found to lower it. The main method is ωB97M-V, whose VV10 term is added after convergence, and B2GP-PLYP is a double hybrid. Each species has the spin that is lowest in ωB97M-V, unless all three other functionals put another lower. PBE0, and r²SCAN more so, tend to spread a hole or an extra electron too widely, which makes such ions too stable. An anion counts only if it holds its electron, in ωB97M-V and at its own structure, since the energy of one that doesn't depends on the basis.", "CCSD(T)": "On BHandHLYP's determinant of the same state, in x2c-QZVPPall with diffuse s to f functions (on H, x2c-TZVPPall with diffuse s and p). The empty orbitals are cut to the natural ones with fillings over about 10⁻⁴, and MP2 adds the rest. The valence is correlated, with the outer core of groups 1 to 12 and the filled d shell of groups 13 and 14. It isn't extrapolated to a complete basis.", "shared_terms": "Every method's value includes the same spin–orbit shift, from two-component X2C with Boettger's screening, in a split-valence basis, with 30% exact and 70% non-collinear Slater exchange, whose spin part is scaled where a transition metal's spin would otherwise change. In tests that scaling itself lowered a state by up to 0.14 eV (2% of an ionisation energy), and which states had it isn't recorded. The shift can also miss much of a degenerate level's lowering, which matters most in small radicals of heavy metals. Adiabatic values and thresholds are for 0 K, with the same unscaled zero-point energies. Vertical ones have none. An affinity is positive where the anion lies below the neutral.", "neutrals_whose_search_was_refined_in_PBE0-D3(BJ)_in_dft": ["Y(OMe)3", "Y(OMe)2", "OCH3"]}, "checks_against_measurements": ["On 24 measured vertical ionisation energies of transition metals' compounds (d⁰ and d¹⁰ halides and oxides, metallocenes and two carbonyls), ωB97M-V is off by a mean of 0.22 eV (2.3%), which passes the limit of 5% that was set beforehand, as do its trends. It had no case like this one, so this counts as unchecked.", "On 23 measured adiabatic ionisation energies of transition metals' compounds (small oxides, carbonyls, Cp compounds and three monofluorides), ωB97M-V is off by a mean of 0.22 eV (2.9%), which passes the limit of 5% that was set beforehand, as do its trends. It had no case like this one, so this counts as unchecked.", "On 36 measured adiabatic electron affinities of transition metals' compounds (mostly oxides and carbonyls, with only two halides), ωB97M-V is off by a mean of 0.20 eV (9.8%), which passes the limit of 12% that was set beforehand, as do its trends. It had no case like this one, so this counts as unchecked.", "On 14 measured vertical detachment energies (two thirds of them of metal halides' closed-shell anions), ωB97M-V is off by a mean of 0.13 eV (2.7%), but that is too few to judge. It gave no value for 1 more. Its mean signed error is -2.0%, and its largest is 0.22 eV. Its differences between related molecules are 17% off, and 5 of the 5 that are clearly not zero have the right sign. The other methods' mean errors are PBE0-D3(BJ) 11.1% on 14, r²SCAN-D4 15.0% on 14, B2GP-PLYP-D3(BJ) 5.4% on 14, CCSD(T) 1.2% on 14.", "On 16 measured thresholds of dissociative ionisation (of halomethanes, three hydrides and three carbonyls), ωB97M-V is off by a mean of 0.25 eV (2.1%), which passes the limit of 3% that was set beforehand, as do its trends. It had no case like this one, so this counts as unchecked.", "Vertical affinities and the other thresholds have no check of their own."], "check_of_the_search": "120 of these molecules, of up to 25 atoms, were drawn at random and calculated again from other starts, with twice the search. Of 63 main-group ones, 59 kept their ionisation energies and adiabatic affinity within 0.05 eV (about 0.5% of an ionisation energy), and in 1 a value changed by over 0.2 eV or only one search found the ion. Of 57 with a transition metal, 54 kept their ionisation energies and adiabatic affinity within 0.05 eV (about 0.5% of an ionisation energy), and in none a value changed by over 0.2 eV or only one search found the ion.", "check_in_a_second_code": "Psi4 1.11 repeated ωB97M-V's single points for 56 small molecules drawn at random, from its own first guess and with no search for the electronic state. Of 99 adiabatic ionisation energies and affinities, 88 agree within 0.02 eV (about 0.2% of an ionisation energy, or 1% of an affinity), and 9 differ by over 0.1 eV. In 8 of those Psi4's total energies are the higher, as they would be if it stopped in a higher state. The median difference is 0.3 meV. ", "doubts": ["Some of these results are doubtful; see the notes after them."], "ionisation": {"vertical_ionisation_energy": {"eV": {"ωB97M-V": 9.42, "PBE0-D3(BJ)": 8.72, "r²SCAN-D4": 8.25, "B2GP-PLYP-D3(BJ)": 9.09, "CCSD(T)": 9.5}, "agreement": "They agree on its sign, and span 1.25 eV (13% of ωB97M-V's).", "of_which_eV": {"spin–orbit": 0.0}}, "adiabatic_ionisation_energy": {"eV": {"ωB97M-V": 8.71, "PBE0-D3(BJ)": 8.52, "r²SCAN-D4": 8.32, "B2GP-PLYP-D3(BJ)": 8.77, "CCSD(T)": 8.86}, "agreement": "They agree on its sign, and span 0.54 eV (6% of ωB97M-V's).", "of_which_eV": {"zero-point": -0.05, "spin–orbit": 0.0}}, "the_ion's_relaxation_from_the_neutral's_structure_in_ωB97M-V_eV": -0.66, "the_orbital_that_is_emptied_in_ωB97M-V": {"percent_on": {"O 2p": 79, "H 1s": 14, "C 2p": 5}, "rms_radius_Å": 2.7, "without_that_electron_it_is_a": "doublet"}}, "attachment": {"vertical_electron_affinity": {"eV": {"ωB97M-V": 0.11, "PBE0-D3(BJ)": 0.33, "r²SCAN-D4": 0.37, "B2GP-PLYP-D3(BJ)": 0.22, "CCSD(T)": 0.25}, "agreement": "They agree on its sign, and span 0.26 eV (236% of ωB97M-V's).", "of_which_eV": {"spin–orbit": 0.0}}, "adiabatic_electron_affinity": {"eV": {"ωB97M-V": 0.32, "PBE0-D3(BJ)": 0.51, "r²SCAN-D4": 0.54, "B2GP-PLYP-D3(BJ)": 0.42, "CCSD(T)": 0.47}, "agreement": "They agree on its sign, and span 0.22 eV (69% of ωB97M-V's).", "of_which_eV": {"zero-point": 0.05, "spin–orbit": 0.0}}, "anion's_vertical_detachment_energy": {"eV": {"ωB97M-V": 0.53, "PBE0-D3(BJ)": 0.7, "r²SCAN-D4": 0.69, "B2GP-PLYP-D3(BJ)": 0.63, "CCSD(T)": 0.69}, "agreement": "They agree on its sign, and span 0.17 eV (32% of ωB97M-V's).", "of_which_eV": {"spin–orbit": 0.0}}, "the_ion's_relaxation_from_the_neutral's_structure_in_ωB97M-V_eV": -0.16, "the_extra_electron's_orbital_in_the_relaxed_anion_in_ωB97M-V": {"percent_on": {"Y 5s": 44, "Y 4d": 18, "beyond the free atoms' filled and partly filled shells": 34}, "rms_radius_Å": 2.9, "without_that_electron_it_is_a": "singlet"}}, "breaking": {"a_threshold_is": "The least energy that an electron has to bring, for two parts at rest in their lowest forms. An ion can appear later than that, since no barrier or rate of breaking is calculated, and attachment happens only at the molecule's resonances, which aren't calculated either. A negative threshold means that the step gives out energy. To break a bond into neutrals or an ion pair, an electron usually has to excite the molecule first, which can take several eV more than the energy given. Only the breaks that are listed were calculated, and another, such as one within a ligand or the loss of H2 or HX, may need less.", "breaks": [{"parts": [{"species": "Y(OMe)2", "name": "dimethoxoyttrium", "spins": {"Y(OMe)2": "doublet", "Y(OMe)2⁺": "singlet", "Y(OMe)2⁻": "singlet"}, "in_ωB97M-V_eV": {"adiabatic ionisation energy": 5.41, "adiabatic electron affinity": 0.8}}, {"species": "OCH3", "name": "methoxy radical", "spins": {"OCH3": "doublet", "OCH3⁺": "singlet", "OCH3⁻": "singlet"}, "in_ωB97M-V_eV": {"adiabatic ionisation energy, to OCH3⁺ (rearranged)": 7.17, "adiabatic electron affinity": 1.46}, "notes": ["OCH3⁺ has 1 stretched or broken C–H bond (1.89 Å) and 1 new O–H contact at a bonding distance (0.98 Å).", "In the search's def2-SVP, the lowest form with the neutral's bonds is a triplet 3.5 eV higher, which may not be a minimum."]}], "thresholds": [{"bond dissociation energy at 0 K": "Y(OMe)3 → Y(OMe)2 + OCH3", "eV": {"ωB97M-V": 4.75, "PBE0-D3(BJ)": 4.48, "r²SCAN-D4": 4.49, "B2GP-PLYP-D3(BJ)": 4.72, "CCSD(T)": 4.8}, "agreement": "They agree on its sign, and span 0.32 eV (7% of ωB97M-V's).", "of_which_eV": {"zero-point": -0.11, "spin–orbit": 0.0}}, {"dissociative ionisation": "e⁻ + Y(OMe)3 → Y(OMe)2⁺ + OCH3 + 2 e⁻", "eV": {"ωB97M-V": 10.15, "PBE0-D3(BJ)": 9.95, "r²SCAN-D4": 9.9, "B2GP-PLYP-D3(BJ)": 10.18, "CCSD(T)": 10.31}, "agreement": "They agree on its sign, and span 0.41 eV (4% of ωB97M-V's).", "of_which_eV": {"zero-point": -0.07, "spin–orbit": 0.0}, "dissociation_energy_of_Y(OMe)3⁺_into_these_in_ωB97M-V_eV": 1.44}, {"dissociative ionisation": "e⁻ + Y(OMe)3 → Y(OMe)2 + OCH3⁺ (rearranged) + 2 e⁻", "eV": {"ωB97M-V": 11.92, "PBE0-D3(BJ)": 11.85, "r²SCAN-D4": 11.93, "B2GP-PLYP-D3(BJ)": 11.89, "CCSD(T)": 11.95}, "agreement": "They agree on its sign, and span 0.10 eV (1% of ωB97M-V's).", "of_which_eV": {"zero-point": 0.0, "spin–orbit": 0.0}, "dissociation_energy_of_Y(OMe)3⁺_into_these_in_ωB97M-V_eV": 3.21}, {"dissociative attachment": "e⁻ + Y(OMe)3 → Y(OMe)2⁻ + OCH3", "eV": {"ωB97M-V": 3.95, "PBE0-D3(BJ)": 3.77, "r²SCAN-D4": 3.87, "B2GP-PLYP-D3(BJ)": 3.96, "CCSD(T)": 3.86}, "agreement": "They agree on its sign, and span 0.19 eV (5% of ωB97M-V's).", "of_which_eV": {"zero-point": -0.15, "spin–orbit": 0.0}, "dissociation_energy_of_Y(OMe)3⁻_into_these_in_ωB97M-V_eV": 4.27}, {"dissociative attachment": "e⁻ + Y(OMe)3 → Y(OMe)2 + OCH3⁻", "eV": {"ωB97M-V": 3.29, "PBE0-D3(BJ)": 3.1, "r²SCAN-D4": 3.1, "B2GP-PLYP-D3(BJ)": 3.22, "CCSD(T)": 3.26}, "agreement": "They agree on its sign, and span 0.19 eV (6% of ωB97M-V's).", "of_which_eV": {"zero-point": -0.14, "spin–orbit": 0.0}, "dissociation_energy_of_Y(OMe)3⁻_into_these_in_ωB97M-V_eV": 3.61}, {"ion pair": "e⁻ + Y(OMe)3 → Y(OMe)2⁺ + OCH3⁻ + e⁻", "eV": {"ωB97M-V": 8.69, "PBE0-D3(BJ)": 8.58, "r²SCAN-D4": 8.52, "B2GP-PLYP-D3(BJ)": 8.68, "CCSD(T)": 8.76}, "agreement": "They agree on its sign, and span 0.24 eV (3% of ωB97M-V's).", "of_which_eV": {"zero-point": -0.1, "spin–orbit": 0.0}}]}], "notes": ["In ωB97M-V the lowest dissociative ionisation here is e⁻ + Y(OMe)3 → Y(OMe)2⁺ + OCH3 + 2 e⁻, at 10.15 eV. It's the lowest in the other methods too.", "In ωB97M-V the lowest dissociative attachment here is e⁻ + Y(OMe)3 → Y(OMe)2 + OCH3⁻, at 3.29 eV. It's the lowest in the other methods too."]}, "structures": [{"species": "Y(OMe)3", "spin": "singlet", "in_ωB97X-D3(BJ)": {"parts": [{"part": "Y", "count": 1, "Hirshfeld_charge_e": 0.99}, {"part": "OMe", "count": 3, "distances_Å": {"Y–O": 2.036}, "Hirshfeld_charge_e": -0.33}], "angles_degrees": {"O–Y–O": [120]}, "zero_point_energy_eV": 3.351, "atoms_Å": "Y 0.000 0.000 0.000; C -3.359 -0.591 0.357; O -1.995 -0.347 0.213; H -3.673 -1.491 -0.205; H -3.961 0.259 -0.017; H -3.633 -0.747 1.418; C 1.680 -1.202 -2.738; O 0.994 -0.712 -1.628; H 1.700 -0.460 -3.558; H 1.206 -2.120 -3.135; H 2.730 -1.448 -2.490; C 1.675 1.802 2.389; O 1.002 1.064 1.418; H 0.973 2.253 3.116; H 2.262 2.624 1.937; H 2.381 1.168 2.959"}}, {"species": "Y(OMe)3⁺", "spin": "doublet", "⟨S²⟩_in_ωB97M-V": 0.75, "starts_relaxed": {"by the learned potential": 28, "by DFT": 3}, "in_ωB97X-D3(BJ)": {"parts": [{"part": "Y", "count": 1, "Hirshfeld_charge_e": 1.12, "Hirshfeld_spin": 0.01}, {"part": "OMe", "count": 1, "distances_Å": {"Y–O": 2.332}, "Hirshfeld_charge_e": 0.31, "Hirshfeld_spin": 0.97}, {"part": "OMe", "count": 2, "distances_Å": {"Y–O": 1.963}, "Hirshfeld_charge_e": -0.21, "Hirshfeld_spin": 0.01}], "angles_degrees": {"O–Y–O": [105, 108, 118]}, "zero_point_energy_eV": 3.299, "atoms_Å": "Y 0.000 0.000 0.000; C 3.440 1.103 0.219; O 2.204 0.730 -0.218; H 4.210 0.944 -0.558; H 3.694 0.693 1.211; H 3.367 2.220 0.324; C -1.623 2.245 1.900; O -0.911 1.428 0.993; H -0.977 3.060 2.265; H -1.969 1.655 2.764; H -2.499 2.690 1.402; C -0.093 -2.986 1.538; O 0.036 -1.802 0.777; H -0.652 -3.744 0.966; H -0.631 -2.785 2.479; H 0.902 -3.393 1.778"}}, {"species": "Y(OMe)3⁻", "spin": "doublet", "⟨S²⟩_in_ωB97M-V": 0.75, "starts_relaxed": {"by the learned potential": 28, "by DFT": 2}, "in_ωB97X-D3(BJ)": {"parts": [{"part": "Y", "count": 1, "Hirshfeld_charge_e": 0.26, "Hirshfeld_spin": 0.93}, {"part": "OMe", "count": 3, "distances_Å": {"Y–O": 2.067}, "Hirshfeld_charge_e": -0.42, "Hirshfeld_spin": 0.02}], "angles_degrees": {"O–Y–O": [111]}, "zero_point_energy_eV": 3.3, "atoms_Å": "Y 0.000 0.000 0.000; C -0.418 -1.087 -3.237; O -0.289 -0.704 -1.921; H -0.884 -0.293 -3.863; H -1.053 -1.992 -3.347; H 0.563 -1.327 -3.705; C 3.361 -0.018 0.737; O 2.006 -0.043 0.495; H 3.951 -0.383 -0.133; H 3.730 1.007 0.966; H 3.641 -0.658 1.602; C -1.194 3.218 0.230; O -0.757 1.914 0.196; H -1.575 3.561 -0.758; H -2.022 3.361 0.957; H -0.387 3.926 0.523"}}], "notes_on_the_results": {"doubts": ["In r²SCAN-D4 the adiabatic ionisation energy is above the vertical one, by up to 0.13 eV in electronic energy, which a method's own lowest structures and states couldn't give. These are single points on ωB97X-D3(BJ)'s, so at least one of the two values is poor there."]}, "run_times": ["ωB97X-D3(BJ) relaxations of a neutral species, with its vibrations, and its single points in four functionals and with spin–orbit coupling, and its ions at that structure, its Hartree–Fock orbitals and its dipole in small fields, in PySCF, 2 runs (11 to 16 atoms): 601 to 799 s each on 8 vCPUs (AMD EPYC).", "CCSD(T) in a quadruple-zeta basis, in PySCF, 6 runs (16 atoms): 1,248 to 9,360 s each on 32 vCPUs (AMD EPYC, Intel Xeon).", "search over the ions' shapes, conformers and spins, with the learned potential OrbMol-v2, 3 runs (5 to 16 atoms): 34 to 72 s each on 4 vCPUs (AMD EPYC).", "ωB97X-D3(BJ) relaxations of a cation, with its vibrations, and its single points in four functionals and with spin–orbit coupling, in PySCF, 2 runs (11 to 16 atoms): 397 to 1,446 s each on 8 vCPUs (AMD EPYC, Intel Xeon).", "ωB97X-D3(BJ) relaxations of an anion, with its vibrations, and its single points in four functionals and with spin–orbit coupling, in PySCF, 2 runs (11 to 16 atoms): 673 to 1,317 s each on 8 vCPUs (AMD EPYC).", "CCSD(T) in a quadruple-zeta basis, in PySCF, 6 runs (11 atoms): 139 to 1,173 s each on 16 vCPUs (AMD EPYC).", "ωB97X-D3(BJ) relaxations of a neutral species, with its vibrations, and its single points in four functionals and with spin–orbit coupling, and its ions at that structure, its Hartree–Fock orbitals and its dipole in small fields, in PySCF (5 atoms): 64 s on 4 vCPUs (AMD EPYC).", "CCSD(T) in a quadruple-zeta basis, in PySCF, 3 runs (5 atoms): 11 to 30 s each on 4 vCPUs (AMD EPYC).", "ωB97X-D3(BJ) relaxations of a cation, with its vibrations, and its single points in four functionals and with spin–orbit coupling, in PySCF (5 atoms): 71 s on 4 vCPUs (AMD EPYC).", "ωB97X-D3(BJ) relaxations of an anion, with its vibrations, and its single points in four functionals and with spin–orbit coupling, in PySCF (5 atoms): 70 s on 4 vCPUs (AMD EPYC)."]}